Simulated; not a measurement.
{"property": "hyperfine couplings of a paramagnetic defect, as ESR and ENDOR would see them", "host": "monoclinic HfO₂", "formula": "HfO2", "defect": "Sc on a site of Hf next to an interstitial Li", "symbol": "Sc_Hf–Li_i", "charge": 1, "spin_S": "1/2", "method": "Every coupling is calculated by DFT, and not measured, in the plane-wave PAW program VASP 6.6.1 (a patched build), with the tensors as in Szász, Hornos, Marsman and Gali (Phys. Rev. B 88, 075202). Each is under its method's name: the screened hybrid HSE06; DD-PBE0, an unscreened hybrid with a share of 1/ε∞ = 0.22 of exact exchange (with ε∞ from r²SCAN in our DFT code); the meta-GGA r²SCAN; or the GGA PBEsol. With less exact exchange a trapped carrier tends to spread further. The cell has 144 sites, on r²SCAN's lattice from our DFT code, with the Γ point alone, a cutoff of 435 eV and the PAW files Hf_sv, Li_sv_GW, O and Sc_sv. The starting structure and the spin came from an earlier search over sites, shapes and spins, in r²SCAN and HSE06 in our DFT code. HSE06 relaxed it at that spin, aiming at forces under 0.05 eV/Å. Each method was then made self-consistent at that one structure and spin, from HSE06's orbitals. The contact term includes VASP's perturbative term for the core's polarisation at O and Sc, which VASP finds with a GGA's potential in every method. It leaves out the frozen core's polarisation at Hf. No quadrupole coupling is given for Hf, as the field gradient there depends too much on the PAW file or on spin–orbit coupling. The calculation is scalar-relativistic, with no spin–orbit coupling, and so has no g shift and no orbital term. It has no vibrations either. Nuclear spins, moments and abundances are from EasySpin's table, after Stone (IAEA INDC(NDS)-0658 and 0650).", "lab_check": "For nuclei other than transition-metal guests' own, the method passed its check against 73 measured couplings of 45 centres: HSE06's median error in a coupling's size was 7%, with 65 within 30%. DD-PBE0's was 7%, r²SCAN's 10% and PBEsol's 19%. HSE06's median error in 16 measured quadrupole couplings' sizes was 8%, and 58 of 71 centres had the point group of their source's model. Signs weren't checked, and many of the measured values were read from abstracts or from others' tables. Another 8 measured centres have no finished calculation.", "known_error": "In tests in HSE06 on a few centres, the largest coupling of the atom with the most spin changed by up to 7% in a cell twice as large (5 centres, in SiC, AlN, Si₃N₄ and HfO₂), by up to 3% with a higher cutoff and finer grids (9 centres), and by under 1% when relaxed further (10). In the first two of those tests, weaker couplings changed by up to 11% and 6%. All of those were at the Γ point. For five more centres in smaller cells of InGaZnO₄, In₂O₃ and ZnO, three of them at a mean-value point, the higher cutoff and finer grids changed none by over 4%. In narrower gaps the spin reaches further, and the errors are larger: for Se⁺ in Si, in PBEsol, 512 sites on a mesh changed the nearest Si's coupling by about 20%, and a weaker one by over a factor of two. Each PAW file was tested on a few small radicals or free ions, against all-electron X2C in PySCF in the same functional, with the coupling's operator by our own code. Each isotope below has VASP's error in a for the worst test with s-like spin, and for the worst with pure p or d spin, whose a comes from polarisation alone, where there was such a test. Those errors are percentages of the all-electron HSE06 value, and a positive one lies on the side away from zero. With p or d spin, much of r²SCAN's and PBEsol's difference from HSE06 in a is this error in the core's treatment, so b and the atoms' spins compare the functionals more fairly. The field gradients weren't tested in that way. Quadrupole couplings of B, Zn, Ga, Ge and In may be somewhat off. Searching 61 defects again, with three times the random moves, found a lower state at 7 of their 183 stable charges (4%).", "definitions": "Couplings are for H = S·A·I, with the state's whole spin S, and include the sign of the isotope's magnetic moment. The isotropic part a is the contact term. The axial part b is half of the dipolar principal value of largest size, so an axial tensor has a + 2b along its axis and a − b across it. At g = 2, 28.0 MHz splits a line by 1 mT. Vzz is the electric field gradient's principal value of largest size, and η is |Vxx − Vyy|/|Vzz|. In the methods other than HSE06, b and Vzz are from the principal values whose axes lie nearest to HSE06's. An atom's spin is the net spin, in electrons, of all the space that is nearer to it than to any other atom, so a vacancy's is shared among its neighbours. The parts by angular momentum are those within its PAW sphere, which misses much of a diffuse orbital and can take in some of a neighbour's. Places are in Å from the defect's middle. They and the axes are in the Cartesian frame of the primitive cell below. A small v is a vacancy.", "notes": ["The quadrupole coupling of Li may be somewhat too large. "], "structure_in_HSE06": {"in_words": "One Li lies between the sites, with 5 O at 1.83 to 2.14 Å, 1 Sc at 2.43 Å and 2 Hf at 2.66 to 2.81 Å. One Sc lies on a 7-fold site of Hf, with 7 O at 2.04 to 2.27 Å and 1 Li at 2.43 Å. Those two atoms are 2.43 Å apart.", "atoms_as_element_x_y_z_spin": ["Li -0.67 -0.28 0.97 0.00", "Sc 0.67 0.28 -0.97 -0.01", "O -1.69 -1.71 1.50 0.01", "O -1.13 0.77 2.47 0.00", "O 1.06 -1.23 0.62 0.00", "O 2.13 1.38 -1.88 0.00", "O -0.75 1.52 -0.04 0.08", "O -0.27 0.87 -2.75 0.00", "O -1.18 -0.87 -1.02 0.80", "O 1.58 -1.36 -2.04 0.01", "O 1.65 1.28 0.82 0.00", "Hf -2.98 -0.25 2.30 0.00", "Hf 0.05 -2.86 1.81 0.00", "O 0.67 -1.38 3.20 0.00", "Hf 0.06 2.35 1.78 0.00"]}, "spin_on_all_atoms_by_element": {"HSE06": {"Hf": -0.03, "Li": 0.0, "O": 1.04, "Sc": -0.01}, "DD-PBE0": {"Hf": -0.03, "Li": 0.0, "O": 1.04, "Sc": -0.01}, "r²SCAN": {"Hf": -0.04, "Li": 0.0, "O": 1.05, "Sc": -0.01}, "PBEsol": {"Hf": -0.04, "Li": 0.0, "O": 1.05, "Sc": -0.01}}, "isotopes": {"⁴⁵Sc": {"I": "7/2", "γ/2π_MHz/T": 10.359, "Q_barn": -0.22, "natural_abundance_percent": 100.0, "tests_on_radicals": {"with pure d spin": {"all_electron_a_in_HSE06_MHz": -230, "VASP's_error_percent": {"HSE06": 3, "r²SCAN": -24, "PBEsol": 4}}, "with s-like spin": {"all_electron_a_in_HSE06_MHz": 1569, "VASP's_error_percent": {"HSE06": -4, "r²SCAN": 1, "PBEsol": -4}}, "VASP's_error_in_b_in_HSE06_percent": 13}}, "⁷Li": {"I": "3/2", "γ/2π_MHz/T": 16.548, "Q_barn": -0.04, "natural_abundance_percent": 92.41, "tests_on_radicals": {"with s-like spin": {"all_electron_a_in_HSE06_MHz": 385, "VASP's_error_percent": {"HSE06": -5, "r²SCAN": -7, "PBEsol": -4}}}}, "¹⁷O": {"I": "5/2", "γ/2π_MHz/T": -5.774, "Q_barn": -0.0256, "natural_abundance_percent": 0.038, "tests_on_radicals": {"with s-like spin": {"all_electron_a_in_HSE06_MHz": -275, "VASP's_error_percent": {"HSE06": 3, "r²SCAN": 15, "PBEsol": 6}}, "with pure p spin": {"all_electron_a_in_HSE06_MHz": -58.8, "VASP's_error_percent": {"HSE06": 5, "r²SCAN": 69, "PBEsol": 19}}, "VASP's_error_in_b_in_HSE06_percent": 2}}, "¹⁷⁷Hf": {"I": "7/2", "γ/2π_MHz/T": 1.728, "Q_barn": 3.37, "natural_abundance_percent": 18.6, "tests_on_radicals": {"with pure d spin": "none", "with s-like spin": {"all_electron_a_in_HSE06_MHz": 511, "VASP's_error_percent": {"HSE06": 10, "r²SCAN": 10, "PBEsol": 12}}, "VASP's_error_in_b_in_HSE06_percent": -7}}}, "about_the_shells": "No symmetry was imposed on the runs. The approximate point group has those of the crystal's operations that keep the nearby atoms within 0.07 Å (0.2 Å in a flexible network, if its bonds match), and the main spins and their couplings within 15%, in HSE06 or on a mesh if one was run. Spins and tensors are averaged over it, since the supercell and its k-point often have less symmetry than the defect. Where they split like nuclei by more than that, the group found is too low. A shell is the nuclei of one element that lie about as far from the defect's middle and whose principal values match within about 5% of the largest, by symmetry or by chance. Its values are their mean, and its place, neighbours and axis are those of one of them. Only the defect's own atoms, those with the most spin and the most strongly coupled are given, and none that lies nearly as close to the defect's image in the next cell. The values are for one frozen structure, whose spin can be gathered on fewer atoms than ESR finds. A real centre that hops or tunnels between like distortions shows their average, and one on another of the host's sites may differ.", "approximate_point_group": "C1", "shells": [{"nucleus": "⁴⁵Sc", "count": 1, "role": "the defect's own", "place_Å": "0.67 0.28 -0.97", "from_the_nearest_atom_with_the_most_spin_Å": 2.19, "neighbours": "7 O at 2.04 to 2.27 Å and 1 Li at 2.43 Å", "spin_on_each_atom": {"HSE06": -0.011, "DD-PBE0": -0.011, "r²SCAN": -0.012, "PBEsol": -0.009}, "spin_in_its_sphere_in_HSE06": {"s": -0.001, "p": -0.002, "d": -0.012}, "isotropic_a_MHz": {"HSE06": -9.76, "DD-PBE0": -9.46, "r²SCAN": -11.7, "PBEsol": -7.15}, "core's_part_of_a_in_HSE06_MHz": 1.57, "axial_b_MHz": {"HSE06": 0.53, "DD-PBE0": 0.52, "r²SCAN": 0.43, "PBEsol": 0.29}, "principal_values_in_HSE06_MHz": [-10.5, -10.1, -8.71], "axis_of_b_in_HSE06": "0.84 0.17 0.52", "quadrupole_coupling_eQVzz/h_MHz": {"HSE06": 8.16, "DD-PBE0": 8.22, "r²SCAN": 8.56, "PBEsol": 9.35}, "η_in_HSE06": 0.37}, {"nucleus": "⁷Li", "count": 1, "role": "the defect's own", "place_Å": "-0.67 -0.28 0.97", "from_the_nearest_atom_with_the_most_spin_Å": 2.14, "neighbours": "5 O at 1.83 to 2.14 Å, 1 Sc at 2.43 Å and 2 Hf at 2.66 to 2.81 Å", "spin_on_each_atom": {"HSE06": -0.004, "DD-PBE0": -0.004, "r²SCAN": -0.004, "PBEsol": -0.002}, "spin_in_its_sphere_in_HSE06": {"p": -0.001}, "isotropic_a_MHz": {"HSE06": -3.61, "DD-PBE0": -3.61, "PBEsol": -2.33}, "axial_b_MHz": {"HSE06": 2.16, "DD-PBE0": 2.09, "r²SCAN": 1.69, "PBEsol": 1.18}, "principal_values_in_HSE06_MHz": [-6.25, -5.28, 0.71], "axis_of_b_in_HSE06": "0.29 0.22 0.93", "quadrupole_coupling_eQVzz/h_MHz": {"HSE06": 0.21, "DD-PBE0": 0.21, "r²SCAN": 0.2, "PBEsol": 0.19}, "η_in_HSE06": 0.6}, {"nucleus": "¹⁷O", "count": 1, "role": "the one with the most spin in HSE06", "place_Å": "-1.18 -0.87 -1.02", "neighbours": "1 Li at 2.14 Å, 1 Sc at 2.19 Å and 2 Hf at 2.21 to 2.27 Å", "spin_on_each_atom": {"HSE06": 0.802, "DD-PBE0": 0.781, "r²SCAN": 0.658, "PBEsol": 0.473}, "spin_in_its_sphere_in_HSE06": {"s": 0.011, "p": 0.642}, "isotropic_a_MHz": {"HSE06": -45.8, "DD-PBE0": -43.2, "r²SCAN": -79.6, "PBEsol": -18.3}, "core's_part_of_a_in_HSE06_MHz": 102, "axial_b_MHz": {"HSE06": -120, "DD-PBE0": -118, "r²SCAN": -100, "PBEsol": -69.6}, "principal_values_in_HSE06_MHz": [-286, 74.7, 74.1], "axis_of_b_in_HSE06": "-0.51 0.79 0.35", "quadrupole_coupling_eQVzz/h_MHz": {"HSE06": -14.0, "DD-PBE0": -13.7, "r²SCAN": -11.2, "PBEsol": -7.23}, "η_in_HSE06": 0.09}, {"nucleus": "¹⁷O", "count": 1, "place_Å": "-0.75 1.52 -0.04", "from_the_nearest_atom_with_the_most_spin_Å": 2.62, "neighbours": "1 Li at 2.07 Å, 2 Hf at 2.08 to 2.16 Å and 1 Sc at 2.10 Å", "spin_on_each_atom": {"HSE06": 0.082, "DD-PBE0": 0.089, "r²SCAN": 0.109, "PBEsol": 0.112}, "spin_in_its_sphere_in_HSE06": {"s": 0.003, "p": 0.072}, "isotropic_a_MHz": {"HSE06": -15.8, "DD-PBE0": -15.0, "r²SCAN": -20.1, "PBEsol": -9.3}, "core's_part_of_a_in_HSE06_MHz": 11.6, "axial_b_MHz": {"HSE06": -13.9, "DD-PBE0": -14.8, "r²SCAN": -17.7, "PBEsol": -17.1}, "principal_values_in_HSE06_MHz": [-43.5, -2.07, -1.75], "axis_of_b_in_HSE06": "0.38 0.92 0.13", "quadrupole_coupling_eQVzz/h_MHz": {"HSE06": -2.06, "DD-PBE0": -2.15, "r²SCAN": -2.37, "PBEsol": -2.25}, "η_in_HSE06": 0.5}, {"nucleus": "¹⁷O", "count": 1, "place_Å": "-0.72 -3.41 -0.14", "from_the_nearest_atom_with_the_most_spin_Å": 2.73, "neighbours": "3 Hf at 2.04 to 2.16 Å", "spin_on_each_atom": {"HSE06": 0.059, "DD-PBE0": 0.064, "r²SCAN": 0.084, "PBEsol": 0.088}, "spin_in_its_sphere_in_HSE06": {"s": 0.002, "p": 0.053}, "isotropic_a_MHz": {"HSE06": -10.2, "DD-PBE0": -9.88, "r²SCAN": -14.9, "PBEsol": -7.41}, "core's_part_of_a_in_HSE06_MHz": 8.75, "axial_b_MHz": {"HSE06": -10.4, "DD-PBE0": -11.1, "r²SCAN": -14.0, "PBEsol": -13.7}, "principal_values_in_HSE06_MHz": [-31.1, 0.26, 0.11], "axis_of_b_in_HSE06": "0.20 0.83 -0.52", "quadrupole_coupling_eQVzz/h_MHz": {"HSE06": 0.99, "DD-PBE0": 1.03, "r²SCAN": 1.15, "PBEsol": 1.1}, "η_in_HSE06": 0.95}, {"nucleus": "¹⁷O", "count": 1, "place_Å": "-0.83 -1.75 -3.64", "from_the_nearest_atom_with_the_most_spin_Å": 2.79, "neighbours": "3 Hf at 2.03 to 2.18 Å", "spin_on_each_atom": {"HSE06": 0.035, "DD-PBE0": 0.037, "r²SCAN": 0.05, "PBEsol": 0.058}, "spin_in_its_sphere_in_HSE06": {"s": 0.001, "p": 0.032}, "isotropic_a_MHz": {"HSE06": -6.66, "DD-PBE0": -6.39, "r²SCAN": -9.03, "PBEsol": -4.57}, "core's_part_of_a_in_HSE06_MHz": 5.24, "axial_b_MHz": {"HSE06": -6.34, "DD-PBE0": -6.68, "r²SCAN": -8.64, "PBEsol": -9.18}, "principal_values_in_HSE06_MHz": [-19.3, -0.5, -0.13], "axis_of_b_in_HSE06": "-0.22 -0.08 0.97", "quadrupole_coupling_eQVzz/h_MHz": {"HSE06": 1.29, "DD-PBE0": 1.27, "r²SCAN": 1.17, "PBEsol": 1.0}, "η_in_HSE06": 1.0}, {"nucleus": "¹⁷⁷Hf", "count": 1, "place_Å": "-2.52 -2.49 -0.34", "from_the_nearest_atom_with_the_most_spin_Å": 2.21, "neighbours": "7 O at 2.04 to 2.21 Å", "spin_on_each_atom": {"HSE06": -0.011, "DD-PBE0": -0.011, "r²SCAN": -0.013, "PBEsol": -0.009}, "spin_in_its_sphere_in_HSE06": {"p": -0.001, "d": -0.012}, "isotropic_a_MHz": {"HSE06": -13.5, "DD-PBE0": -13.1, "r²SCAN": -13.0, "PBEsol": -9.26}, "axial_b_MHz": {"HSE06": -0.55, "DD-PBE0": -0.52, "r²SCAN": -0.37, "PBEsol": -0.18}, "principal_values_in_HSE06_MHz": [-14.6, -13.3, -12.5]}, {"nucleus": "¹⁷⁷Hf", "count": 1, "place_Å": "-1.99 -0.19 -3.03", "from_the_nearest_atom_with_the_most_spin_Å": 2.27, "neighbours": "7 O at 2.03 to 2.27 Å", "spin_on_each_atom": {"HSE06": -0.009, "DD-PBE0": -0.009, "r²SCAN": -0.01, "PBEsol": -0.008}, "spin_in_its_sphere_in_HSE06": {"p": -0.001, "d": -0.009}, "isotropic_a_MHz": {"HSE06": -11.0, "DD-PBE0": -10.7, "r²SCAN": -11.1, "PBEsol": -9.13}, "axial_b_MHz": {"HSE06": -0.35, "DD-PBE0": -0.33, "r²SCAN": -0.32, "PBEsol": -0.2}, "principal_values_in_HSE06_MHz": [-11.7, -11.0, -10.3]}], "agreement_between_methods": {"about": "Each is against HSE06. The overlap is 1 − Σ|s − s′|/Σ(|s| + |s′|) over all atoms, and is 1 where their spins are the same. The counts and the mean are over the shells above that have a principal value of 5 MHz or more in HSE06, and the mean is of the changes' sizes, in the principal value whose axis lies nearest to that of HSE06's largest. DD-PBE0 has nearly HSE06's share of exact exchange in this host, so their agreement is little test.", "DD-PBE0": {"overlap_of_the_atoms'_spins": 0.98, "shells_with_the_same_sign_of_a": "8 of 8", "same_strongest_shell": true, "mean_change_in_the_largest_principal_value_percent": 3}, "r²SCAN": {"overlap_of_the_atoms'_spins": 0.86, "shells_with_the_same_sign_of_a": "7 of 7", "same_strongest_shell": true, "mean_change_in_the_largest_principal_value_percent": 18}, "PBEsol": {"overlap_of_the_atoms'_spins": 0.68, "shells_with_the_same_sign_of_a": "8 of 8", "same_strongest_shell": true, "mean_change_in_the_largest_principal_value_percent": 24}}, "host_crystal": {"space_group": "P2_1/c", "primitive_cell_Å": ["5.1136 0.0000 -0.0068", "0.0000 5.1816 0.0000", "-0.8647 0.0000 5.2237"], "supercell_matrix": [[-1, 2, -1], [1, 2, 1], [2, -1, -1]], "nearest_image_Å": 12.4}, "run_times": ["a rough start in PBEsol or PBEsol+U, an HSE06 relaxation, and the couplings in HSE06 and then in the three other methods, in VASP (145 atoms): 8,260 s on 16 vCPUs (AMD EPYC)."]}